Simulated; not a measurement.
{"formula": "In4Se3S2", "space_group": "C2/m", "property": "Seebeck coefficient against doping and temperature", "of": {"carriers": "holes"}, "method": {"name": "Boltzmann equation at a constant relaxation time, on r²SCAN's bands with spin–orbit coupling and without rVV10", "program": "The DFT code and BoltzTraP2 26.3.1", "known_error": "In our tests on six undoped semimetals at 300 K, it had the wrong sign in four, and missed the measured coefficients by 9 to 177 μV/K. In later tests with the DFT code on ScAs and WSi₂, whose bands overlap by over 1 eV, it had the right signs, and missed their small coefficients by up to 7 μV/K. Our only test on a doped crystal whose bands overlap by over 0.1 eV in r²SCAN was Cu₃SbSe₄, which is really a semiconductor, and there it missed measured coefficients by up to 340 μV/K."}, "notes": ["Each mass is that of one parabolic band with as many holes and the same conductivity or Seebeck coefficient. Those are of the holes alone, and count the undoped crystal's own among them.", "The values without an axis are for grains of all orientations side by side. In so low a symmetry the axes are the conductivity's principal ones, which are found anew at each doping and temperature.", "While one sign of carrier conducts, the coefficient depends on how the relaxation time changes with energy, and not on its length. The second set of values has scattering in proportion to the density of states, which in doped crystals missed measurements by more, nearly always falling short, and sometimes had the wrong sign. Among undoped semimetals it had the measured sign in CoSi, NbP, NbAs, TaAs and ScAs, but on r²SCAN's bands not in Fe₂VAl.", "Doping only moves the Fermi level in the static crystal's bands, which is crude at 10²¹ per cm³. Phonon drag and polarons are left out, and whether the crystal can be so doped or so heated isn't calculated."], "caution": "Some of these results are doubtful; see the notes after them.", "structure": {"cell": {"a": 13.276, "b": 3.928, "c": 9.777, "beta": 120.74}, "sites": [["In", "4i", 0.2048, 0, 0.3176], ["In", "4i", 0.3993, 0, 0.1067], ["Se", "2a", 0, 0, 0], ["Se", "4i", 0.1943, 0, 0.7908], ["S", "4i", 0.3886, 0, 0.6094]], "relaxed_in": "r²SCAN+rVV10", "starting_structure": "a calculated one from the Alexandria database"}, "values": {"seebeck_coefficient_microvolt_per_K": null}, "ground_state": {"method": "r²SCAN+rVV10", "program": "dft", "energy_above_hull_meV_per_atom": 57, "magnetic_order": "none"}, "notes_on_the_results": {"notes": ["The interpolation misses further points by about 16 meV, which is more than our check allows. So the figures are only a guide, and aren't counted as this crystal's values.", "The undoped crystal's own electrons and holes change the coefficient by 10 μV/K or more up to 10²¹ per cm³ at 300 K, up to 10²¹ at 600 K and up to 10²¹ at 900 K, and the second set's often at heavier doping and lower temperature too. Those values, of which some even have their sign reversed, hang on the overlap, and on giving electrons and holes the same relaxation time. r²SCAN can close a real gap.", "The bands have an overlap of 1.63 eV, against an overlap of 1.60 eV without spin–orbit coupling. A narrow gap or an overlap can change much with the method, and these results with it.", "Within 0.3 eV of their top, the valence bands have maxima at a point near k = (0.01, 0.19, −0.5) (2 valleys). Here k is in the reciprocal axes of the conventional cell. Valleys with a barrier of under 15 meV between them count as one.", "BoltzTraP2 interpolated the bands from 635 k-points that symmetry leaves distinct, and misses further points in and around the overlap by about 16 meV.", "If the real crystal has a gap, even HSE06 may leave it too narrow or closed, since the structure was relaxed without one, which can move the bonds that set it.", "The undoped values hang on the overlap, and the coefficient above all on the assumption that electrons and holes have the same relaxation time. At 600 and 900 K the two sets disagree even in its sign, so the bands alone don't settle it.", "No doping that was calculated gives the coefficient the carriers' own sign, so they have no power factor."]}, "run_times": {"this_property": ["r²SCAN single point (9 atoms, 48 k-points): 9 s on 4 vCPUs (AMD EPYC).", "r²SCAN single point (9 atoms, 432 k-points): 9 s on 16 vCPUs (AMD EPYC).", "r²SCAN single point with band energies (9 atoms, 200 k-points, bands at 283 k-points): 16 s on 16 vCPUs (AMD EPYC).", "r²SCAN+SOC single point with band energies, 4 runs (9 atoms, 240 k-points): from 25 s (bands at 58 k-points) to 63 s (bands at 285 k-points) on 16 vCPUs (AMD EPYC), summing to 2.9 min.", "BoltzTraP2, band interpolation and Boltzmann transport (9 atoms, 5 bands, 635 irreducible k-points): 25 s on 4 vCPUs (AMD EPYC).", "BoltzTraP2, band interpolation and search for valleys (9 atoms, 5 bands, 635 irreducible k-points): 21 s on 4 vCPUs (AMD EPYC).", "Together these used 57 vCPU-minutes."]}}